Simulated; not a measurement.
{"formula": "ScMnCo2C", "space_group": "P4/mmm", "property": "relaxed structure and formation energy", "method": {"name": "r²SCAN", "program": "dft", "known_error": "On magnetic metals in our tests, it missed measured formation enthalpies by 0.08 eV per atom and volumes by 2% on average. Its competing phases and elements may have used any of our builds. Put on one zero, their energies agreed within 0.13 meV per atom in nine of ten, but about one magnetic run in fifty ended in another state."}, "notes": ["A learned potential took the relaxation's first steps, and DFT finished it. No distortion of lower symmetry was looked for, except any that an order of spins or orbitals brings, so the crystal may be unstable against one.", "The hull is built from a list of measured and predicted phases of these elements, in the same method. Most of those were relaxed by a learned potential and then loosely by DFT, which in a few left the potential's cell as it was.", "In our tests the cohesive energies of 22 transition metals missed by 0.4 eV per atom on average, and a compound carries its elements' errors in proportion.", "The states at the Fermi level are averaged over about 0.1 eV.", "Our list of phases has no other structure of this formula, so none was compared.", "r²SCAN puts the magnetic metals Cr, Fe and Co too low in energy beside many of their compounds, so one that has been made can seem unstable, most of all where that element is among its competing phases. In our tests, the formation energies of CoSb, Co₂P, Zr₂Co, HfCo₂, FeGe, FeSi and Cr₃Si lay about 0.1 to 0.2 eV per atom above measured ones, but those of Pt's alloys with Cr or Fe (CrPt₃, FePt, FePt₃ and Fe₃Pt) lay about as far below.", "r²SCAN can give a metal moments that are too large, or that the real one lacks, and can choose the wrong order."], "caution": "Some of these results are doubtful; see the notes after them.", "structure": {"cell": {"a": 3.894, "c": 3.864}, "sites": [["Sc", "1a", 0, 0, 0], ["Mn", "1c", 0.5, 0.5, 0], ["Co", "2e", 0, 0.5, 0.5], ["C", "1d", 0.5, 0.5, 0.5]], "relaxed_in": "r²SCAN", "before_relaxation": {"source": "a calculated one from the Alexandria database", "space_group": "P4/mmm", "cell": {"a": 3.837, "c": 3.861}, "sites": [["Sc", "1a", 0, 0, 0], ["Mn", "1c", 0.5, 0.5, 0], ["Co", "2e", 0, 0.5, 0.5], ["C", "1d", 0.5, 0.5, 0.5]]}}, "values": {"formation_energy_eV_per_atom": -0.133, "energy_above_hull_meV_per_atom": 208, "cohesive_energy_eV_per_atom": 5.0, "band_gap_eV": 0.0, "states_at_fermi_level_per_eV_per_atom": 0.38, "unenhanced_sommerfeld_coefficient_mJ_per_K2_per_mol_of_atoms": 0.89, "density_g_per_cm3": 6.51, "volume_Å3_per_atom": 11.72, "magnetic_order": "antiferromagnetic", "kind_of_order_is_decided_in_this_method": true, "net_moment_μB_per_formula_unit": 0.0, "dimensions_of_bonding": 3, "is_polar": false, "nearest_neighbours_Å": {"Mn–C": 1.93, "Co–C": 1.95, "Sc–Co": 2.74}, "neighbours": {"Sc": "8 Co at 2.74 Å and 4 Mn at 2.75 Å [cuboctahedron]", "Mn": "2 C at 1.93 Å (180° apart), 8 Co at 2.74 Å and 4 Sc at 2.75 Å", "Co": "2 C at 1.95 Å (180° apart), 4 Sc at 2.74 Å, 4 Mn at 2.74 Å and 4 Co at 2.75 Å", "C": "2 Mn at 1.93 Å and 4 Co at 1.95 Å [CMn₂Co₄ octahedron]"}, "shortest_distances_of_other_pairs_Å": {"Sc–Sc": 3.86, "Mn–Mn": 3.86}, "lowest_mixture_of_other_formulas": [{"formula": "Sc3CoC4", "space_group": "Immm", "share_of_atoms": 0.4, "formation_energy_eV_per_atom": -0.535, "structure_is_from": "the Materials Project"}, {"formula": "ScMnCo4", "space_group": "F-43m", "share_of_atoms": 0.3, "formation_energy_eV_per_atom": -0.236, "structure_is_by_analogy": true}, {"formula": "MnCo2", "space_group": "Cmmm", "share_of_atoms": 0.15, "formation_energy_eV_per_atom": -0.151, "structure_is_from": "our own calculations"}, {"formula": "Mn2Co", "space_group": "I4/mmm", "share_of_atoms": 0.15, "formation_energy_eV_per_atom": -0.227, "structure_is_from": "our own calculations"}], "energy_above_that_mixture_meV_per_atom": 208}, "notes_on_the_results": {"notes": ["The formation energy is relative to hcp Sc (ferromagnetic in r²SCAN, unlike the real metal; the moments lower that metal by about 40 meV per Sc atom), antiferromagnetic δ-Mn (lower in r²SCAN than its usual form), ferromagnetic fcc Co (lower in r²SCAN than its usual form) and graphite.", "In its magnetic order, a distortion shifts atoms by up to 0.07 Å, which is averaged out in the structure that is given."]}, "run_times": {"relaxation_and_ground_state": ["The learned potential PET-OMat, first guess at the structure, which DFT may not use (5 atoms): 11 s on 4 vCPUs (Intel Xeon).", "r²SCAN single point, 20 runs: from 4 s (5 atoms, 150 k-points, spin-polarised) to 44 s (10 atoms, 216 k-points, spin-polarised, light settings) on 4 vCPUs, summing to 4.3 min.", "r²SCAN single point (10 atoms, 300 k-points, spin-polarised, light settings): 9 s on 16 vCPUs (Intel Xeon).", "r²SCAN relaxation (5 atoms, 640 k-points, spin-polarised, 8 steps): 13 s on 4 vCPUs (AMD EPYC).", "r²SCAN relaxation, 2 runs (10 atoms, spin-polarised, 7 steps): 20 s (384 k-points) and 26 s (7×7×7 k-mesh) on 16 vCPUs (Intel Xeon).", "r²SCAN single point (5 atoms, 432 k-points, spin-polarised, light settings): 10 s on 4 vCPUs (AMD EPYC).", "r²SCAN single point with band energies (10 atoms, 784 k-points, bands at 175 k-points, spin-polarised): 27 s on 16 vCPUs (Intel Xeon).", "Together these used 41 vCPU-minutes."]}}